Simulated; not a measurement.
{"conductor": "Ni2Al3 (D513)", "space_group": "P-3m1 (164)", "shape": "a free-standing (11-20) film", "atoms_in_the_bare_cut's_repeat": "Al3Ni2", "nominal_thickness_nm_at_r²SCAN's_lattice": 0.2, "series": ["The (11-20) films of Ni2Al3 (D513)"], "about": "The ballistic conductance counts the channels that are open along the current, with the atoms at rest. It's the most that this perfect periodic structure could pass, with ideal contacts, and isn't a resistivity: a real line conducts far less once it's longer than a mean free path, and roughness can scatter its surface's states most.", "method": "Plane-wave PAW DFT in VASP, in r²SCAN, PBEsol and RPBE, at 450 eV, with the datasets Al and Ni, about 15 Å of vacuum and no dipole correction. The structure is r²SCAN's, and in PBEsol and RPBE it's scaled evenly to that method's own bulk volume, without being relaxed again. The self-consistent run, which gives the work function, has a Gaussian smearing of 0.06 eV, and k-points that span 60 Å or more. In its fixed potential we took the bands and their slopes at 434 k-points in r²SCAN, on a mesh that is 2 times as fine near the Fermi level. Our own script then continued each level linearly across its cell of that mesh, found the chemical potential at 300 K, and averaged the number of open channels over the electrons' energies. The bulk's values are calculated likewise, along the same direction. The nominal thickness is that of a layer that holds the conductor's atoms at the bulk's mean volume for an atom. The excess energy is at 0 K, over as much of the bulk crystal as its atoms make. 1 fΩ m² is 10⁻¹⁵ Ω m², and one quantum is 77.5 µS.", "structure_found_by": "It's a flat cut through the crystal. It keeps r²SCAN's bulk lattice along its plane, in the shortest repeat. PBEsol relaxed all its atoms, both as cut and from a shaken start with no symmetry. The shaken one ended no lower, to within 4 meV, so r²SCAN then relaxed the other. Longer repeats and other packings weren't searched, so it needn't be the lowest form, and a real film might reconstruct or break up. r²SCAN's relaxation has 0.1 eV of smearing, and k-points that span 40 Å or more. With those it also tried a start with parallel moments and one with mixed signs. No moment of 0.1 μB stayed that lowers the cell by 3 meV, so the final runs start with no spin.", "tests": "Our sums gave free electrons' exact conductance within 1% in one, two and three dimensions, but they can miscount at a node or a small gap, usually upwards, unless the mesh there is very fine. Several metals' bulk conductances are within about 1% of those that a second code, our DFT code, gave by another method, and CoSi's and CuAl2's within 3%. A finer mesh moved most tested bulks' by at most about 1%. In seven films, of Cu, Ru, Mo, NiAl, MoP, CoSi and NbAs, a cutoff of 600 eV, 5 Å more vacuum, denser k-points or a finer mesh for the bands moved r²SCAN's conductance by at most 1.1%, its excess energy by 0.4% and its work function by 0.03 eV (0.7%). ", "lab_check": "The conductance hasn't been checked against measurements. The work functions missed our check, on 24 clean faces of ten elements, in films of 1.5 nm or more, against Derry, Kern and Worth's recommended values (as arXiv:1902.07811 quotes them). On average r²SCAN's were 0.28 eV (5.9%) off, PBEsol's 0.20 eV (4.2%) and RPBE's 0.41 eV (8.7%), mostly too low, where our mark was 5%. Their changes between faces were 38 to 43% off, against a mark of 35%, though about 89% had the right sign.", "results": {"r²SCAN": {"ballistic_conductance_along": {"[0001]": {"in_quanta_of_2e2_over_h_per_nm_of_width": 3.48, "per_area_of_the_cross_section_per_fOhm_m2": 1.35, "the_bulk's_per_fOhm_m2": 0.427, "over_the_bulk's": 3.15, "quanta_with_the_chemical_potential_shifted_by_eV": {"-0.2": 2.99, "-0.1": 3.59, "+0.1": 3.05, "+0.2": 3.26}, "conductivity_over_the_bulk's_if_all_states_had_one_lifetime": 2.43}, "[1-100]": {"in_quanta_of_2e2_over_h_per_nm_of_width": 3.09, "per_area_of_the_cross_section_per_fOhm_m2": 1.2, "the_bulk's_per_fOhm_m2": 0.575, "over_the_bulk's": 2.08, "quanta_with_the_chemical_potential_shifted_by_eV": {"-0.2": 2.23, "-0.1": 2.77, "+0.1": 3.04, "+0.2": 2.95}, "conductivity_over_the_bulk's_if_all_states_had_one_lifetime": 1.38}}, "density_of_states_at_the_chemical_potential_per_eV_and_atom_of_the_conductor": 0.814, "the_bulk's_density_of_states": 0.245, "work_function_eV": 4.65, "excess_energy_eV_per_atom": 1.512, "excess_energy_per_nominal_surface_J_m2": 1.8}, "PBEsol": {"lengths_scaled_by": 1.0001, "ballistic_conductance_along": {"[0001]": {"in_quanta_of_2e2_over_h_per_nm_of_width": 3.78, "per_area_of_the_cross_section_per_fOhm_m2": 1.46, "the_bulk's_per_fOhm_m2": 0.462, "over_the_bulk's": 3.17, "quanta_with_the_chemical_potential_shifted_by_eV": {"-0.2": 2.95, "-0.1": 3.61, "+0.1": 3.24, "+0.2": 3.3}, "conductivity_over_the_bulk's_if_all_states_had_one_lifetime": 2.61}, "[1-100]": {"in_quanta_of_2e2_over_h_per_nm_of_width": 3.13, "per_area_of_the_cross_section_per_fOhm_m2": 1.21, "the_bulk's_per_fOhm_m2": 0.605, "over_the_bulk's": 2.0, "quanta_with_the_chemical_potential_shifted_by_eV": {"-0.2": 2.22, "-0.1": 2.78, "+0.1": 3.08, "+0.2": 2.93}, "conductivity_over_the_bulk's_if_all_states_had_one_lifetime": 1.36}}, "density_of_states_at_the_chemical_potential_per_eV_and_atom_of_the_conductor": 0.855, "the_bulk's_density_of_states": 0.273, "work_function_eV": 4.64, "excess_energy_eV_per_atom": 1.517, "excess_energy_per_nominal_surface_J_m2": 1.8}, "RPBE": {"lengths_scaled_by": 1.017, "ballistic_conductance_along": {"[0001]": {"in_quanta_of_2e2_over_h_per_nm_of_width": 3.46, "per_area_of_the_cross_section_per_fOhm_m2": 1.32, "the_bulk's_per_fOhm_m2": 0.449, "over_the_bulk's": 2.94, "quanta_with_the_chemical_potential_shifted_by_eV": {"-0.2": 2.84, "-0.1": 3.49, "+0.1": 2.97, "+0.2": 3.29}, "conductivity_over_the_bulk's_if_all_states_had_one_lifetime": 2.34}, "[1-100]": {"in_quanta_of_2e2_over_h_per_nm_of_width": 2.99, "per_area_of_the_cross_section_per_fOhm_m2": 1.14, "the_bulk's_per_fOhm_m2": 0.584, "over_the_bulk's": 1.95, "quanta_with_the_chemical_potential_shifted_by_eV": {"-0.2": 2.1, "-0.1": 2.7, "+0.1": 2.99, "+0.2": 2.94}, "conductivity_over_the_bulk's_if_all_states_had_one_lifetime": 1.34}}, "density_of_states_at_the_chemical_potential_per_eV_and_atom_of_the_conductor": 0.862, "the_bulk's_density_of_states": 0.286, "work_function_eV": 4.42, "excess_energy_eV_per_atom": 1.254, "excess_energy_per_nominal_surface_J_m2": 1.44}}, "agreement_on_the_conductance_per_area": {"[0001]": {"range_across_methods_as_percent_of_their_mean": 11, "it_is": "above the bulk's in every method"}, "[1-100]": {"range_across_methods_as_percent_of_their_mean": 6, "it_is": "above the bulk's in every method"}}, "inside_the_film": {"about": "In r²SCAN. The shares of the conductance along [0001] weigh each state by its projections on the atoms' spheres, which favour d orbitals.", "layers": 1, "percent_of_the_conductance_by_layer_from_the_top": [["Al3Ni2", 100.0]]}, "structure_in_r²SCAN": {"repeat_A": [[4.8657, 0.0, 0.0], [0.0, 6.9292, 0.0]], "currents'_directions": {"[0001]": [1.0, 0.0, 0.0], "[1-100]": [0.0, 1.0, 0.0]}, "atoms_A": [["Ni", 4.246, 4.587, 7.5], ["Ni", 0.62, 2.342, 7.5], ["Al", 1.796, 4.614, 7.5], ["Al", 3.07, 2.315, 7.5], ["Al", 0.0, 0.0, 7.5]]}, "run_times": ["r²SCAN relaxation of a bulk crystal, in VASP, 2 runs (5 atoms): 68 to 247 s each on 16 vCPUs (AMD EPYC).", "r²SCAN bands of a bulk crystal, in VASP (5 atoms): 416 s on 32 vCPUs (AMD EPYC).", "PBEsol relaxation of a bulk crystal, in VASP, 2 runs (5 atoms): 26 to 65 s each on 16 vCPUs (Intel Xeon).", "PBEsol bands of a bulk crystal, in VASP (5 atoms): 139 s on 32 vCPUs (AMD EPYC).", "RPBE relaxation of a bulk crystal, in VASP, 2 runs (5 atoms): 31 to 54 s each on 16 vCPUs (AMD EPYC).", "RPBE bands of a bulk crystal, in VASP (5 atoms): 192 s on 32 vCPUs (AMD EPYC).", "PBEsol relaxation of a film, in VASP, 2 runs (5 atoms): 94 to 144 s each on 16 vCPUs (AMD EPYC).", "r²SCAN relaxation of a film, in VASP (5 atoms): 200 s on 16 vCPUs (AMD EPYC).", "r²SCAN single point of a film, in VASP, 2 runs (5 atoms): 243 to 351 s each on 16 vCPUs (AMD EPYC, Intel Xeon).", "r²SCAN bands of a film, in VASP (5 atoms): 1,179 s on 16 vCPUs (AMD EPYC).", "r²SCAN single point of a bulk crystal, in VASP (5 atoms): 814 s on 16 vCPUs (AMD EPYC).", "PBEsol bands of a film, in VASP (5 atoms): 971 s on 16 vCPUs (AMD EPYC).", "PBEsol single point of a bulk crystal, in VASP (5 atoms): 214 s on 16 vCPUs (AMD EPYC).", "RPBE bands of a film, in VASP (5 atoms): 525 s on 16 vCPUs (AMD EPYC).", "RPBE single point of a bulk crystal, in VASP (5 atoms): 335 s on 16 vCPUs (AMD EPYC)."]}